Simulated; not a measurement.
{"material": "MoN on β-Ga₂O₃(010)", "family": "contacts to zinc oxide and gallium oxide", "design": {"semiconductor": "beta-Ga2O3", "face": "(010)", "contact": "MoN"}, "name": "MoN on β-Ga₂O₃(010)", "semiconductor": "beta-Ga2O3", "semiconductor_face": "(010)", "contact": "MoN", "contact_structure": "rock salt", "contact_space_group": "Fm-3m", "spin": "none, so any magnetic order is left out", "terminating_element": null, "segregated_element": null, "method": "Periodic cells of alternating semiconductor and contact, each with two interfaces and its own orientation of the contact, which takes the strain. The learned potential PET-MAD chose each cell's endings and arrangement. The DFT code then relaxed all but the semiconductor's middle in r²SCAN (PAW, 480 eV). That build's own runs of the bulk crystals set its energies and levels against tables of the crystals' lattices, energies of formation and HSE06 band edges. Those tables and the comparison with measurements were made beforehand, with older builds of the DFT code. A barrier joins r²SCAN's Fermi level to the bulk's HSE06 band edges through the electrostatic potential in that middle. It and the interface energy are means of the cell's two interfaces. The interface energy is against the bulk semiconductor and a bulk supercell of the strained contact that is free to distort, at the chemical potentials given, which are in the middle of any range that is left free, and against the pure element for any added atoms. That supercell has the area in which the cell was searched, and is at least 8 Å thick. The interface energy with no reservoir has each cell at the potentials that favour it least, of those that the two crystals allow. A relaxation has settled once its forces are under 0.12 eV/Å and the next step promises under 0.03 eV, or once they are under 0.35 eV/Å and two steps have gained under 0.03 eV.", "check_against_measurements": {"summary": "This method failed its comparison with measurements on such contacts. Against published electron barriers of 28 contacts on ZnO and β-Ga₂O₃, it was 0.57 eV off (root mean square), and 0.28 eV too low on average. The difference between two contacts was 0.75 eV off, which is worse than the 0.25 eV of predicting none, as it makes barriers vary with the metal far more than measured ones do. Compounds and interface energies are unchecked. That comparison came before the search was made to favour stoichiometric faces, and a rerun of most of its cases was still worse than predicting none. The calculated gaps of ZnO and β-Ga₂O₃ are only 2.50 and 4.19 eV, against a measured 3.35 (as quoted in Allen's thesis, University of Canterbury, 2008) and 4.88 (as quoted by Mock et al., Physical Review B 96, 245205, 2017), so hole barriers are probably too low. So these values are this method's, and aren't known to be a real contact's.", "properties": {}}, "notes": ["with one cell, the barrier is that of the arrangement found, and another search could give a different one", "every interface is clean and at 0 K; the search lets the outer 3 to 4 Å of each crystal mix, which for a reactive metal can take up most or all of the contact, as that may be only 11 Å thick", "the search is short and can miss the lowest arrangement, and the barriers have no image lowering or band bending", "the k-mesh is shifted to leave out the zone's centre, so states at a band's very edge aren't sampled; a negative barrier means that the Fermi level lies in the band, and its size is rough", "in choosing the cells, any more or less O than a stoichiometric face has was priced at whichever end of the semiconductor's range of chemical potentials favours it least"], "caution": "Some of these results are doubtful; see the notes after them.", "electron_barrier_eV": 0.1, "hole_barrier_eV": 4.09, "hse06_band_gap_eV": 4.19, "interface_energy_J_per_m2": 0.89, "interface_energy_with_no_reservoir_J_per_m2": 0.91, "values_are": "means over the cells", "cells_without_a_result": 0, "barrier_standard_error_eV": 0.27, "barrier_standard_error_is": "from the 0.27 eV by which such a contact's cells usually scatter", "chemical_potentials_against_the_elements_eV": {"Ga": -2.61, "O": -1.74, "Mo": -0.08, "N": -0.08}, "cells": [{"contact_face": "(100)", "contact_strains_percent": [-2.7, -5.0], "area_angstrom2": 69.1, "formula": "Ga60Mo46N48O90", "electron_barrier_eV": 0.1, "hole_barrier_eV": 4.09, "interface_energy_J_per_m2": 0.89, "k_mesh": [6, 2, 1], "largest_force_eV_per_angstrom": 0.068, "relaxation_settled": true, "thickest_mixed_layer_angstrom": 0.0, "contact_atoms": 94, "contact_atoms_over_3.6_angstrom_from_the_semiconductors": 64, "structure_from_the_learned_potential": {"lattice_angstrom": [[5.808, 0.0, 0.0], [2.884, 11.902, 0.0], [1.722, -3.269, 37.753]], "species": ["N", "N", "N", "N", "N", "N", "N", "N", "Mo", "Mo", "Mo", "Mo", "Mo", "Mo", "Mo", "Mo", "N", "N", "Mo", "Mo", "N", "N", "N", "N", "Mo", "Mo", "Mo", "Mo", "N", "N", "Mo", "O", "Ga", "Ga", "O", "O", "O", "O", "O", "Ga", "Ga", "O", "Ga", "O", "Ga", "O", "O", "Ga", "O", "O", "Ga", "O", "O", "O", "O", "Ga", "Ga", "O", "O", "Ga", "Ga", "Ga", "Ga", "Ga", "Ga", "O", "O", "O", "O", "O", "O", "Ga", "Ga", "Ga", "Ga", "O", "O", "O", "O", "O", "O", "Ga", "Ga", "Ga", "Ga", "O", "O", "O", "O", "O", "O", "Ga", "Ga", "Ga", "Ga", "O", "O", "O", "O", "O", "O", "Ga", "Ga", "Ga", "Ga", "O", "O", "O", "O", "O", "O", "Ga", "Ga", "Ga", "Ga", "O", "O", "O", "O", "O", "O", "Ga", "Ga", "Ga", "Ga", "O", "O", "O", "O", "O", "O", "Ga", "Ga", "Ga", "Ga", "O", "O", "O", "O", "O", "O", "Ga", "Ga", "Ga", "Ga", "O", "O", "O", "O", "O", "O", "Ga", "Ga", "O", "Ga", "Ga", "O", "O", "O", "O", "O", "O", "O", "O", "Ga", "Ga", "O", "O", "Ga", "Ga", "O", "Ga", "O", "O", "O", "Ga", "Ga", "O", "Ga", "O", "O", "N", "N", "Mo", "Mo", "Mo", "Mo", "N", "N", "N", "N", "Mo", "Mo", "N", "N", "Mo", "Mo", "Mo", "Mo", "Mo", "Mo", "Mo", "Mo", "Mo", "N", "N", "N", "N", "N", "N", "N", "N", "Mo", "Mo", "Mo", "Mo", "Mo", "Mo", "Mo", "Mo", "N", "N", "N", "N", "N", "N", "N", "N", "Mo", "Mo", "Mo", "Mo", "Mo", "Mo", "Mo", "Mo", "N", "N", "N", "N", "N", "N", "N", "N"], "cartesian_positions_angstrom": [[7.14, 8.5, -15.72], [4.192, 11.279, -15.828], [4.184, 8.532, -15.752], [7.076, 11.271, -15.795], [1.295, 2.222, -15.491], [4.183, 2.294, -15.494], [7.13, 5.692, -15.248], [4.204, 5.498, -15.363], [2.648, 3.916, -15.247], [5.759, 3.926, -15.201], [5.587, 7.176, -14.956], [5.63, 0.708, -15.004], [2.749, 0.708, -14.968], [2.821, 7.194, -14.876], [5.626, 9.939, -14.796], [2.737, 9.88, -14.764], [2.898, 3.935, -13.205], [5.599, 3.879, -13.137], [7.139, 5.212, -13.197], [1.37, 2.481, -13.178], [5.675, 6.72, -12.953], [5.523, 1.222, -13.015], [2.85, 1.037, -12.97], [2.703, 6.891, -12.869], [6.974, 8.347, -12.932], [4.33, 8.253, -12.849], [7.208, 11.48, -12.905], [4.094, 11.497, -12.864], [5.599, 9.99, -12.714], [2.767, 9.826, -12.669], [4.155, 2.823, -12.317], [1.352, 5.244, -11.162], [5.357, 5.652, -10.865], [2.545, 6.681, -10.751], [4.359, 7.396, -10.731], [4.217, 4.147, -10.703], [1.353, -0.041, -10.768], [7.164, 11.732, -10.733], [7.077, 8.088, -10.72], [1.362, 1.886, -10.64], [7.275, 9.926, -10.374], [2.826, 2.124, -9.281], [4.363, 1.0, -9.277], [5.763, 9.759, -9.209], [4.278, 10.893, -9.233], [5.954, 1.94, -9.164], [2.824, 5.927, -9.062], [5.53, 7.856, -9.036], [5.754, 5.999, -9.058], [2.75, 9.874, -9.042], [3.156, 4.054, -9.037], [4.293, 0.033, -7.686], [4.393, 11.868, -7.67], [1.613, 3.846, -7.68], [7.063, 8.044, -7.621], [5.863, 4.868, -7.625], [2.826, 7.03, -7.585], [4.4, 7.969, -7.531], [4.277, 3.935, -7.551], [1.329, 1.888, -7.586], [7.353, 10.01, -7.495], [4.358, 10.863, -6.096], [4.339, 1.053, -6.103], [3.0, 4.052, -6.041], [5.691, 7.825, -6.042], [2.757, 9.964, -6.061], [5.948, 1.938, -6.1], [5.932, 9.856, -6.106], [2.759, 2.052, -6.13], [2.828, 5.98, -6.085], [5.865, 5.897, -6.101], [5.802, 4.873, -4.557], [2.89, 7.029, -4.557], [7.328, 10.013, -4.557], [1.364, 1.888, -4.557], [4.192, 3.996, -4.557], [4.5, 7.906, -4.557], [1.58, 3.888, -4.557], [7.111, 8.013, -4.557], [4.309, 0.045, -4.557], [4.382, 11.857, -4.557], [4.339, 10.824, -3.038], [4.352, 1.078, -3.038], [2.982, 4.062, -3.038], [5.709, 7.839, -3.038], [2.729, 9.947, -3.038], [5.962, 1.955, -3.038], [5.926, 9.839, -3.038], [2.766, 2.062, -3.038], [2.847, 5.996, -3.038], [5.844, 5.906, -3.038], [5.802, 4.873, -1.519], [2.89, 7.029, -1.519], [7.328, 10.013, -1.519], [1.364, 1.888, -1.519], [4.192, 3.996, -1.519], [4.5, 7.906, -1.519], [1.58, 3.888, -1.519], [7.111, 8.013, -1.519], [4.309, 0.045, -1.519], [4.382, 11.857, -1.519], [4.339, 10.824, 0.0], [4.352, 1.078, 0.0], [2.982, 4.062, 0.0], [5.709, 7.839, 0.0], [2.729, 9.947, 0.0], [5.962, 1.955, 0.0], [5.926, 9.839, 0.0], [2.766, 2.062, 0.0], [2.847, 5.996, 0.0], [5.844, 5.906, 0.0], [5.802, 4.873, 1.519], [2.89, 7.029, 1.519], [7.328, 10.013, 1.519], [1.364, 1.888, 1.519], [4.192, 3.996, 1.519], [4.5, 7.906, 1.519], [1.58, 3.888, 1.519], [7.111, 8.013, 1.519], [4.309, 0.045, 1.519], [4.382, 11.857, 1.519], [4.339, 10.824, 3.038], [4.352, 1.078, 3.038], [2.982, 4.062, 3.038], [5.709, 7.839, 3.038], [2.729, 9.947, 3.038], [5.962, 1.955, 3.038], [5.926, 9.839, 3.038], [2.766, 2.062, 3.038], [2.847, 5.996, 3.038], [5.844, 5.906, 3.038], [5.802, 4.873, 4.557], [2.89, 7.029, 4.557], [7.328, 10.013, 4.557], [1.364, 1.888, 4.557], [4.192, 3.996, 4.557], [4.5, 7.906, 4.557], [1.58, 3.888, 4.557], [7.111, 8.013, 4.557], [4.309, 0.045, 4.557], [4.382, 11.857, 4.557], [4.359, 10.875, 6.13], [4.331, 1.034, 6.097], [2.988, 4.07, 6.017], [5.67, 7.87, 6.064], [2.746, 9.981, 6.117], [5.942, 1.904, 6.061], [5.932, 9.855, 6.158], [2.754, 2.019, 6.094], [2.84, 6.013, 6.098], [5.871, 5.948, 6.067], [1.34, 1.872, 7.503], [7.389, 10.038, 7.611], [4.328, 3.905, 7.455], [5.903, 4.848, 7.529], [2.81, 7.058, 7.605], [1.65, 3.834, 7.549], [4.412, 7.967, 7.621], [7.074, 8.099, 7.758], [4.263, 0.054, 7.696], [4.382, 11.854, 7.745], [5.884, 5.922, 8.986], [2.86, 5.839, 8.963], [5.893, 2.087, 9.004], [3.23, 4.019, 8.941], [5.528, 7.804, 9.134], [2.848, 2.193, 9.189], [2.644, 10.077, 9.248], [4.368, 1.072, 9.245], [4.277, 10.946, 9.398], [5.728, 9.733, 9.495], [1.329, 2.097, 10.381], [1.39, 3.876, 10.897], [4.172, 4.399, 10.742], [1.452, 0.307, 10.794], [7.241, 10.208, 10.726], [5.913, 5.327, 10.75], [4.345, 0.257, 10.848], [3.124, 6.09, 10.764], [4.66, 7.124, 10.857], [7.252, 6.639, 11.182], [5.874, 2.276, 12.87], [2.915, 2.139, 12.896], [4.263, 3.753, 13.057], [4.457, 0.695, 13.004], [1.417, 0.543, 13.002], [1.596, 3.747, 13.088], [5.823, 5.235, 13.049], [2.93, 11.065, 13.001], [5.864, 11.151, 13.061], [2.95, 5.35, 13.129], [7.332, 9.627, 13.183], [4.493, 7.077, 13.105], [2.941, 8.242, 12.886], [5.842, 8.393, 12.989], [7.262, 6.865, 13.267], [5.868, 2.172, 14.942], [2.959, 2.136, 14.996], [5.844, 4.851, 15.097], [5.833, 11.354, 15.033], [2.957, 4.869, 15.157], [2.913, 11.348, 15.102], [3.041, 8.183, 15.038], [5.77, 8.178, 15.149], [4.405, 6.514, 15.141], [4.421, 9.786, 15.316], [1.494, 6.533, 15.379], [7.27, 9.742, 15.397], [1.523, 0.789, 15.936], [4.403, 3.528, 15.947], [4.361, 0.764, 15.958], [1.478, 3.551, 15.967], [1.559, 6.815, 17.786], [4.307, 6.81, 17.867], [4.264, 9.584, 17.876], [1.412, 0.59, 18.107], [1.426, 3.678, 18.083], [7.407, 9.58, 17.818], [4.493, 0.549, 18.097], [4.478, 3.711, 18.057], [2.952, 5.147, 17.636], [5.845, 5.298, 17.652], [5.825, 8.179, 17.278], [5.83, 11.032, 17.883], [2.964, 2.096, 18.299], [2.979, 8.164, 17.053], [2.954, 11.087, 17.205], [5.829, 2.132, 18.019], [2.901, 8.126, 19.817], [5.947, 8.023, 19.779], [5.874, 11.231, 19.988], [2.962, 1.986, 20.491], [3.11, 5.049, 19.894], [2.95, 10.92, 19.998], [6.042, 2.202, 20.124], [5.839, 5.038, 19.905], [4.425, 6.635, 19.889], [1.569, 6.488, 19.832], [7.21, 9.599, 19.937], [4.568, 0.652, 20.35], [4.427, 3.49, 20.262], [4.503, 9.537, 19.946], [1.414, 0.552, 20.419], [1.625, 3.683, 20.36]]}, "structure_relaxed_in_r2scan": {"lattice_angstrom": [[5.808, 0.0, 0.0], [2.884, 11.902, 0.0], [1.663, -3.161, 37.86]], "species": ["N", "N", "N", "N", "N", "N", "N", "N", "Mo", "Mo", "Mo", "Mo", "Mo", "Mo", "Mo", "Mo", "N", "N", "Mo", "Mo", "N", "N", "N", "N", "Mo", "Mo", "Mo", "Mo", "N", "N", "Mo", "O", "Ga", "Ga", "O", "O", "O", "O", "O", "Ga", "Ga", "O", "Ga", "O", "Ga", "O", "O", "Ga", "O", "O", "Ga", "O", "O", "O", "O", "Ga", "Ga", "O", "O", "Ga", "Ga", "Ga", "Ga", "Ga", "Ga", "O", "O", "O", "O", "O", "O", "Ga", "Ga", "Ga", "Ga", "O", "O", "O", "O", "O", "O", "Ga", "Ga", "Ga", "Ga", "O", "O", "O", "O", "O", "O", "Ga", "Ga", "Ga", "Ga", "O", "O", "O", "O", "O", "O", "Ga", "Ga", "Ga", "Ga", "O", "O", "O", "O", "O", "O", "Ga", "Ga", "Ga", "Ga", "O", "O", "O", "O", "O", "O", "Ga", "Ga", "Ga", "Ga", "O", "O", "O", "O", "O", "O", "Ga", "Ga", "Ga", "Ga", "O", "O", "O", "O", "O", "O", "Ga", "Ga", "Ga", "Ga", "O", "O", "O", "O", "O", "O", "Ga", "Ga", "O", "Ga", "Ga", "O", "O", "O", "O", "O", "O", "O", "O", "Ga", "Ga", "O", "O", "Ga", "Ga", "O", "Ga", "O", "O", "O", "Ga", "Ga", "O", "Ga", "O", "O", "N", "N", "Mo", "Mo", "Mo", "Mo", "N", "N", "N", "N", "Mo", "Mo", "N", "N", "Mo", "Mo", "Mo", "Mo", "Mo", "Mo", "Mo", "Mo", "Mo", "N", "N", "N", "N", "N", "N", "N", "N", "Mo", "Mo", "Mo", "Mo", "Mo", "Mo", "Mo", "Mo", "N", "N", "N", "N", "N", "N", "N", "N", "Mo", "Mo", "Mo", "Mo", "Mo", "Mo", "Mo", "Mo", "N", "N", "N", "N", "N", "N", "N", "N"], "cartesian_positions_angstrom": [[7.216, 8.328, -15.873], [4.274, 11.434, -15.877], [4.191, 8.397, -15.863], [7.114, 11.35, -15.88], [1.233, 2.243, -15.383], [4.156, 2.258, -15.473], [7.037, 5.541, -15.238], [4.13, 5.554, -15.418], [2.597, 3.878, -15.04], [5.678, 3.838, -14.982], [5.619, 7.162, -15.087], [5.633, 0.68, -15.048], [2.779, 0.719, -15.011], [2.785, 7.118, -14.991], [5.22, 9.922, -14.744], [2.358, 9.842, -14.702], [2.77, 3.912, -12.894], [5.679, 4.074, -12.822], [7.15, 5.269, -13.176], [1.246, 2.483, -13.134], [5.574, 6.732, -13.09], [5.39, 1.184, -13.025], [2.659, 1.0, -13.048], [2.6, 6.91, -12.936], [6.826, 8.353, -12.971], [4.229, 8.225, -12.922], [7.058, 11.499, -12.928], [3.959, 11.461, -12.88], [5.422, 9.953, -12.716], [2.575, 9.831, -12.583], [4.283, 2.976, -12.411], [1.324, 5.352, -11.109], [5.333, 5.636, -10.801], [2.529, 6.718, -10.707], [4.344, 7.365, -10.737], [4.238, 4.118, -10.621], [1.289, -0.046, -10.752], [7.069, 11.737, -10.722], [7.037, 8.09, -10.656], [1.287, 1.866, -10.606], [7.38, 9.935, -10.471], [2.777, 2.116, -9.216], [4.323, 0.993, -9.289], [5.838, 9.794, -9.153], [4.324, 10.884, -9.235], [5.906, 1.934, -9.098], [2.814, 5.912, -9.021], [5.576, 7.888, -9.08], [5.74, 6.021, -9.002], [2.778, 9.882, -9.055], [3.156, 4.04, -9.03], [4.288, 0.031, -7.676], [4.389, 11.864, -7.655], [1.607, 3.853, -7.62], [7.088, 8.042, -7.578], [5.859, 4.88, -7.606], [2.858, 7.034, -7.582], [4.429, 7.977, -7.541], [4.271, 3.945, -7.525], [1.318, 1.883, -7.588], [7.34, 10.01, -7.546], [4.35, 10.853, -6.108], [4.338, 1.044, -6.121], [2.995, 4.053, -6.061], [5.698, 7.838, -6.073], [2.737, 9.983, -6.062], [5.95, 1.921, -6.07], [5.93, 9.859, -6.074], [2.759, 2.048, -6.091], [2.847, 5.985, -6.068], [5.857, 5.907, -6.073], [5.802, 4.873, -4.557], [2.89, 7.029, -4.557], [7.328, 10.013, -4.557], [1.364, 1.888, -4.557], [4.192, 3.996, -4.557], [4.5, 7.906, -4.557], [1.58, 3.888, -4.557], [7.111, 8.013, -4.557], [4.309, 0.045, -4.557], [4.382, 11.857, -4.557], [4.339, 10.824, -3.038], [4.352, 1.078, -3.038], [2.982, 4.062, -3.038], [5.709, 7.839, -3.038], [2.729, 9.947, -3.038], [5.962, 1.955, -3.038], [5.926, 9.839, -3.038], [2.766, 2.062, -3.038], [2.847, 5.996, -3.038], [5.844, 5.906, -3.038], [5.802, 4.873, -1.519], [2.89, 7.029, -1.519], [7.328, 10.013, -1.519], [1.364, 1.888, -1.519], [4.192, 3.996, -1.519], [4.5, 7.906, -1.519], [1.58, 3.888, -1.519], [7.111, 8.013, -1.519], [4.309, 0.045, -1.519], [4.382, 11.857, -1.519], [4.339, 10.824, 0.0], [4.352, 1.078, 0.0], [2.982, 4.062, 0.0], [5.709, 7.839, 0.0], [2.729, 9.947, 0.0], [5.962, 1.955, 0.0], [5.926, 9.839, 0.0], [2.766, 2.062, 0.0], [2.847, 5.996, 0.0], [5.844, 5.906, 0.0], [5.802, 4.873, 1.519], [2.89, 7.029, 1.519], [7.328, 10.013, 1.519], [1.364, 1.888, 1.519], [4.192, 3.996, 1.519], [4.5, 7.906, 1.519], [1.58, 3.888, 1.519], [7.111, 8.013, 1.519], [4.309, 0.045, 1.519], [4.382, 11.857, 1.519], [4.339, 10.824, 3.038], [4.352, 1.078, 3.038], [2.982, 4.062, 3.038], [5.709, 7.839, 3.038], [2.729, 9.947, 3.038], [5.962, 1.955, 3.038], [5.926, 9.839, 3.038], [2.766, 2.062, 3.038], [2.847, 5.996, 3.038], [5.844, 5.906, 3.038], [5.802, 4.873, 4.557], [2.89, 7.029, 4.557], [7.328, 10.013, 4.557], [1.364, 1.888, 4.557], [4.192, 3.996, 4.557], [4.5, 7.906, 4.557], [1.58, 3.888, 4.557], [7.111, 8.013, 4.557], [4.309, 0.045, 4.557], [4.382, 11.857, 4.557], [4.365, 10.88, 6.139], [4.338, 1.043, 6.106], [2.984, 4.06, 6.053], [5.677, 7.864, 6.09], [2.754, 9.991, 6.078], [5.957, 1.894, 6.064], [5.934, 9.863, 6.11], [2.758, 2.019, 6.063], [2.833, 6.004, 6.073], [5.843, 5.935, 6.055], [1.348, 1.884, 7.556], [7.409, 10.028, 7.59], [4.284, 3.894, 7.48], [5.854, 4.838, 7.538], [2.81, 7.039, 7.599], [1.615, 3.843, 7.52], [4.41, 7.967, 7.594], [7.077, 8.095, 7.658], [4.276, 0.039, 7.667], [4.383, 11.857, 7.72], [5.932, 5.977, 8.927], [2.923, 5.828, 8.928], [5.878, 2.079, 9.03], [3.162, 3.983, 9.008], [5.519, 7.816, 9.122], [2.783, 2.137, 9.145], [2.713, 10.02, 9.179], [4.332, 1.08, 9.218], [4.311, 10.952, 9.379], [5.78, 9.732, 9.412], [1.229, 2.108, 10.494], [1.551, 3.969, 10.68], [4.292, 4.395, 10.654], [1.516, 0.286, 10.751], [7.298, 10.188, 10.649], [6.011, 5.398, 10.702], [4.406, 0.192, 10.772], [3.173, 6.062, 10.744], [4.689, 7.136, 10.819], [7.328, 6.774, 11.055], [6.074, 2.323, 12.593], [3.066, 2.225, 12.715], [4.4, 3.821, 12.893], [4.59, 0.755, 12.934], [1.558, 0.548, 12.942], [1.773, 3.844, 12.93], [5.934, 5.341, 12.879], [3.067, 11.089, 13.091], [5.991, 11.206, 13.123], [3.108, 5.453, 12.927], [7.41, 9.679, 13.104], [4.575, 7.206, 13.034], [3.048, 8.367, 12.844], [5.902, 8.522, 12.879], [7.343, 6.966, 13.151], [6.274, 2.29, 14.684], [3.348, 2.235, 14.757], [5.874, 4.949, 14.967], [5.825, 11.437, 15.083], [3.009, 5.004, 15.022], [2.962, 11.476, 15.072], [2.888, 8.24, 15.029], [6.049, 8.25, 15.041], [4.492, 6.687, 15.012], [4.476, 9.897, 15.524], [1.548, 6.566, 15.215], [7.381, 9.896, 15.44], [1.451, 0.824, 15.889], [4.395, 3.731, 15.815], [4.359, 0.753, 15.916], [1.482, 3.793, 15.826], [1.526, 6.822, 17.918], [4.422, 7.015, 17.927], [4.439, 9.504, 17.814], [1.367, 0.796, 18.002], [1.532, 4.004, 17.978], [7.312, 9.539, 17.877], [4.511, 0.774, 18.01], [4.364, 3.875, 17.965], [3.044, 5.412, 17.507], [5.792, 5.377, 17.582], [5.955, 8.168, 17.083], [5.847, 11.159, 17.906], [2.926, 2.29, 17.96], [2.911, 8.196, 17.086], [2.967, 11.072, 17.937], [5.887, 2.391, 18.032], [2.868, 8.266, 19.874], [5.993, 8.264, 19.874], [5.82, 11.396, 19.919], [2.934, 2.056, 19.942], [3.097, 5.162, 19.883], [2.976, 11.35, 20.043], [5.888, 2.075, 20.102], [5.769, 5.128, 19.87], [4.43, 6.783, 19.907], [1.518, 6.628, 19.914], [7.301, 9.873, 19.939], [4.359, 0.77, 20.777], [4.395, 3.56, 20.131], [4.421, 9.765, 19.916], [1.545, 0.765, 20.834], [1.53, 3.672, 20.142]]}}], "notes_on_the_results": {"notes": ["at this strain the contact's ideal crystal is unstable, and distorts in the cell as it does in the bulk; the interface energy is rough, since a thin film needn't distort just as that bulk does, and each 0.03 eV an atom between them is worth about 0.3 J/m², or 37% of the interface energy", "at electron barriers under 0.31 eV the Fermi level is inside r²SCAN's own conduction band, whose electrons may hold the barrier up", "the learned potential has this contact's own cell up to 44% from r²SCAN's, so its choice of cells is less sure", "the valence edge is the highest level on the k-mesh, without spin–orbit coupling, so the gap and the hole barrier may be a little over this method's converged values"]}, "run_times": ["structure search with the learned potential PET-MAD (244 atoms): 1,077 s on 16 vCPUs (AMD EPYC).", "r²SCAN relaxation (244 atoms): 3,192 s on 16 vCPUs (Intel Xeon).", "r²SCAN relaxation of a contact's cell (244 atoms): 623 s on 16 vCPUs (AMD EPYC).", "r²SCAN single point of a contact's cell (244 atoms): 142 s on 32 vCPUs (AMD EPYC).", "r²SCAN single point of the bulk semiconductor in the DFT code (10 atoms): 6 s on 16 vCPUs (AMD EPYC).", "r²SCAN single points of the bulk references in the DFT code, 5 runs (1 to 10 atoms): 3 to 8 s each on 8 vCPUs (AMD EPYC, Intel Xeon).", "r²SCAN single points of the bulk references in the DFT code (2 atoms): 3 s on 16 vCPUs (AMD EPYC).", "relaxation of the strained bulk contact with the learned potential PET-MAD (2 atoms): 11 s on 4 vCPUs (AMD EPYC).", "relaxations of a shaken bulk supercell with the learned potential PET-MAD (64 atoms): 81 s on 16 vCPUs (AMD EPYC).", "r²SCAN relaxation of a bulk supercell of the contact in the DFT code (64 atoms): 64 s on 16 vCPUs (AMD EPYC).", "r²SCAN single point of a bulk supercell of the contact in the DFT code, 2 runs (64 atoms): 81 to 268 s each on 16 vCPUs (AMD EPYC, Intel Xeon)."]}